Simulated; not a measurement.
{"material": "Sn(100) on B-ended Ta₂B(001) (CuAl₂ structure)", "family": "metal films on borides", "design": {"metal": "Sn(100)", "substrate": "Ta2B(001):B"}, "interface": "Sn(100) on B-ended Ta₂B(001) (CuAl₂ structure)", "metal_structure": "β-tin", "model": "A clean film on a clean face, at 0 K. It is strained to a common cell with at least six of its atoms to a layer, and never to a smaller one or a multiple of that, even where the two lattices match, so it usually meets the face at many different sites. The work of adhesion is the work to part them, or twice the metal's surface energy if that is less. The contact angle follows from it by the Young–Dupré equation.", "method": "r²SCAN+rVV10 with PAW at 450 eV, in the DFT code. The learned potential PET-MAD searched for the face's reconstruction and the film's placing, and DFT relaxed the lowest that it found, with the ceramic's lower half held and the film's outer layers rigid. There is no dipole correction. Each material's crystal and surface energy, and an insulator's band edges, were calculated once beforehand, and aren't among this design's timed runs.", "check_against_measurements": {"summary": "The work of adhesion was compared with published wetting, mostly read at second hand (Samsonov 1973, Passerone 2006 and 2007, and others). Nearly all is of liquid drops, whose works were divided by 0.78, the median ratio of the liquids' measured tensions to the calculated surface energies. On 18 pairs, changes were 1.21 J/m² off, against 1.36 for predicting none. All 18 were calculated to wet fully, though 13 were measured at over 90°, perhaps on oxidised faces. Each value is then twice the metal's surface energy, whatever the substrate. With one disputed pair, Cu on TiB₂, the method is no better than predicting no change. The height is unchecked. Those pairs are all on TiB₂, ZrB₂ and HfB₂, so the other borides are unchecked, as are films of Sb, Bi and compounds.", "properties": {"work of adhesion": {"bar": "missed, with an error in a change of 1.21 J/m² where at most 0.45 was allowed, and 55% of signs right where 80% were needed", "least_change_taken_as_resolved": "1.3 J/m²"}}}, "warnings": ["This face's ending names its highest atoms, or an ionic crystal's highest cation, which needn't make up its whole outer plane."], "caution": "Some of these results are doubtful; see the notes after them.", "work_of_adhesion_J_per_m2": 1.19, "work_to_part_J_per_m2": 2.03, "work_to_part_before_sides_relax_J_per_m2": 2.26, "work_to_part_by_PET_MAD_J_per_m2": 1.84, "given_back_as_sides_relax_J_per_m2": {"film": 0.19, "ceramic": 0.03}, "contact_angle_degrees": 0, "metal_surface_energy_J_per_m2": 0.59, "ceramic_surface_energy_mean_of_both_faces_J_per_m2": 3.34, "first_layer_above_highest_ceramic_atom_angstrom": 1.94, "first_layer_to_nearest_ceramic_atom": {"Sn–Ta": {"least_angstrom": 2.89, "mean_angstrom": 2.98, "film_atoms": 14, "film_atoms_near_the_least": 14, "near_means_within_angstrom": 0.35}, "Sn–B": {"least_angstrom": 2.3, "mean_angstrom": 2.58, "film_atoms": 14, "film_atoms_near_the_least": 8, "near_means_within_angstrom": 0.35}}, "in_the_top_angstrom_of_a_cell_of_the_bare_face": "2 B and 4 Ta", "area_angstrom2": 133.4, "film_principal_strains": [0.046, -0.0157], "angle_as_laid_between_film_shortest_in_plane_bond_and_face_shortest_repeat_degrees": 15.9, "k_mesh": [5, 1, 1], "crystals": ["Ta₂B is indexed in I4/mcm, with a = 5.775 Å, c = 4.853 Å, as DFT relaxed it. It started from the Crystallography Open Database's entry 1511330, which PET-MAD relaxed first."], "structure_relaxed_by_PET_MAD": {"cell_angstrom": [[5.775, 0.0, 0.0], [0.0, 23.101, 0.0], [0.0, 0.0, 29.817]], "elements": ["Ta", "Ta", "Ta", "Ta", "Ta", "Ta", "Ta", "Ta", "Ta", "Ta", "Ta", "Ta", "Ta", "Ta", "Ta", "Ta", "B", "B", "B", "B", "B", "B", "B", "B", "Ta", "Ta", "Ta", "Ta", "Ta", "Ta", "Ta", "Ta", "Ta", "Ta", "Ta", "Ta", "Ta", "Ta", "Ta", "Ta", "B", "B", "B", "B", "B", "B", "B", "B", "Ta", "Ta", "Ta", "Ta", "Ta", "Ta", "Ta", "Ta", "Ta", "Ta", "Ta", "Ta", "Ta", "Ta", "Ta", "Ta", "B", "B", "B", "B", "B", "B", "B", "B", "Ta", "Ta", "Ta", "Ta", "Ta", "Ta", "Ta", "Ta", "Ta", "Ta", "Ta", "Ta", "Ta", "Ta", "Ta", "Ta", "B", "B", "B", "B", "B", "B", "B", "B", "Sn", "Sn", "Sn", "Sn", "Sn", "Sn", "Sn", "Sn", "Sn", "Sn", "Sn", "Sn", "Sn", "Sn", "Sn", "Sn", "Sn", "Sn", "Sn", "Sn", "Sn", "Sn", "Sn", "Sn", "Sn", "Sn", "Sn", "Sn", "Sn", "Sn", "Sn", "Sn", "Sn", "Sn", "Sn", "Sn", "Sn", "Sn", "Sn", "Sn", "Sn", "Sn", "Sn", "Sn", "Sn", "Sn", "Sn", "Sn", "Sn", "Sn", "Sn", "Sn", "Sn", "Sn", "Sn", "Sn"], "positions_angstrom": [[4.829, 1.934, 5.5], [4.829, 7.709, 5.5], [4.829, 13.484, 5.5], [4.829, 19.26, 5.5], [0.947, 3.842, 5.5], [0.947, 9.617, 5.5], [0.947, 15.392, 5.5], [0.947, 21.167, 5.5], [1.934, 0.948, 5.5], [1.934, 6.723, 5.5], [1.934, 12.498, 5.5], [1.934, 18.273, 5.5], [3.841, 4.83, 5.501], [3.841, 10.606, 5.501], [3.841, 16.381, 5.501], [3.841, 22.156, 5.501], [2.888, 2.888, 6.632], [2.888, 8.663, 6.632], [2.888, 14.438, 6.632], [2.888, 20.214, 6.632], [0.0, 0.001, 6.638], [0.0, 5.776, 6.638], [0.0, 11.551, 6.638], [0.0, 17.326, 6.638], [1.92, 4.808, 7.89], [1.92, 10.583, 7.89], [1.92, 16.358, 7.89], [1.92, 22.134, 7.89], [4.807, 3.856, 7.889], [4.807, 9.631, 7.889], [4.807, 15.406, 7.889], [4.807, 21.181, 7.889], [3.855, 0.968, 7.889], [3.855, 6.743, 7.889], [3.855, 12.519, 7.889], [3.855, 18.294, 7.889], [0.968, 1.92, 7.89], [0.968, 7.696, 7.89], [0.968, 13.471, 7.89], [0.968, 19.246, 7.89], [0.0, 0.0, 9.082], [0.0, 5.775, 9.082], [0.0, 11.55, 9.082], [0.0, 17.326, 9.082], [2.888, 2.888, 9.082], [2.888, 8.663, 9.082], [2.888, 14.438, 9.082], [2.888, 20.213, 9.082], [4.798, 1.923, 10.336], [4.799, 7.687, 10.333], [4.815, 13.476, 10.338], [4.812, 19.236, 10.333], [0.97, 3.866, 10.355], [0.962, 9.634, 10.326], [0.987, 15.418, 10.36], [0.976, 21.18, 10.327], [1.91, 0.977, 10.335], [1.91, 6.741, 10.335], [1.924, 12.53, 10.333], [1.927, 18.29, 10.338], [3.858, 4.798, 10.355], [3.864, 10.586, 10.328], [3.875, 16.348, 10.36], [3.85, 22.132, 10.327], [2.874, 2.888, 11.616], [2.883, 8.668, 11.568], [2.904, 14.454, 11.621], [2.9, 20.211, 11.583], [5.769, -0.005, 11.573], [5.763, 5.774, 11.616], [5.787, 11.551, 11.584], [5.791, 17.309, 11.622], [1.887, 4.805, 12.857], [1.922, 10.595, 12.758], [1.92, 16.357, 12.889], [1.899, 22.114, 12.804], [4.774, 3.857, 12.857], [4.788, 9.649, 12.803], [4.807, 15.408, 12.889], [4.809, 21.168, 12.756], [3.833, 0.956, 12.78], [3.831, 6.764, 12.791], [3.893, 12.521, 12.793], [3.878, 18.318, 12.783], [0.942, 1.9, 12.797], [0.947, 7.707, 12.784], [0.992, 13.448, 12.785], [1.007, 19.244, 12.795], [5.745, -0.025, 13.376], [5.739, 5.801, 13.43], [5.786, 11.528, 13.458], [5.768, 17.358, 13.436], [2.851, 2.859, 13.433], [2.86, 8.684, 13.368], [2.88, 14.405, 13.434], [2.897, 20.234, 13.458], [3.946, 2.202, 15.497], [3.841, 5.298, 15.377], [3.821, 8.402, 15.451], [2.444, 12.169, 15.301], [3.003, 15.453, 15.55], [2.478, 18.508, 15.348], [3.681, 22.193, 15.286], [0.966, 3.371, 15.379], [1.034, 6.468, 15.502], [0.764, 9.585, 15.29], [-0.408, 13.248, 15.345], [0.116, 16.296, 15.548], [-0.451, 19.582, 15.296], [0.965, 23.368, 15.45], [0.241, 0.456, 18.447], [0.464, 3.749, 18.447], [0.259, 7.055, 18.477], [0.156, 10.381, 18.396], [0.02, 13.64, 18.407], [0.04, 17.05, 18.499], [0.116, 20.248, 18.35], [3.131, 1.584, 18.476], [3.35, 4.897, 18.445], [3.139, 8.176, 18.456], [3.009, 11.493, 18.35], [2.921, 14.683, 18.502], [2.907, 18.097, 18.406], [3.035, 21.363, 18.396], [3.089, 2.253, 21.383], [3.089, 5.553, 21.383], [3.089, 8.853, 21.383], [3.089, 12.153, 21.383], [3.089, 15.454, 21.383], [3.089, 18.754, 21.383], [3.089, 22.054, 21.383], [0.201, 3.078, 21.383], [0.201, 6.378, 21.383], [0.201, 9.678, 21.383], [0.201, 12.978, 21.383], [0.201, 16.279, 21.383], [0.201, 19.579, 21.383], [0.201, 22.879, 21.383], [0.201, 0.603, 24.317], [0.201, 3.903, 24.317], [0.201, 7.203, 24.317], [0.201, 10.503, 24.317], [0.201, 13.804, 24.317], [0.201, 17.104, 24.317], [0.201, 20.404, 24.317], [3.089, 1.428, 24.317], [3.089, 4.728, 24.317], [3.089, 8.028, 24.317], [3.089, 11.328, 24.317], [3.089, 14.629, 24.317], [3.089, 17.929, 24.317], [3.089, 21.229, 24.317]]}, "structure_relaxed_by_DFT": {"cell_angstrom": [[5.775, 0.0, 0.0], [0.0, 23.101, 0.0], [0.0, 0.0, 29.817]], "elements": ["Ta", "Ta", "Ta", "Ta", "Ta", "Ta", "Ta", "Ta", "Ta", "Ta", "Ta", "Ta", "Ta", "Ta", "Ta", "Ta", "B", "B", "B", "B", "B", "B", "B", "B", "Ta", "Ta", "Ta", "Ta", "Ta", "Ta", "Ta", "Ta", "Ta", "Ta", "Ta", "Ta", "Ta", "Ta", "Ta", "Ta", "B", "B", "B", "B", "B", "B", "B", "B", "Ta", "Ta", "Ta", "Ta", "Ta", "Ta", "Ta", "Ta", "Ta", "Ta", "Ta", "Ta", "Ta", "Ta", "Ta", "Ta", "B", "B", "B", "B", "B", "B", "B", "B", "Ta", "Ta", "Ta", "Ta", "Ta", "Ta", "Ta", "Ta", "Ta", "Ta", "Ta", "Ta", "Ta", "Ta", "Ta", "Ta", "B", "B", "B", "B", "B", "B", "B", "B", "Sn", "Sn", "Sn", "Sn", "Sn", "Sn", "Sn", "Sn", "Sn", "Sn", "Sn", "Sn", "Sn", "Sn", "Sn", "Sn", "Sn", "Sn", "Sn", "Sn", "Sn", "Sn", "Sn", "Sn", "Sn", "Sn", "Sn", "Sn", "Sn", "Sn", "Sn", "Sn", "Sn", "Sn", "Sn", "Sn", "Sn", "Sn", "Sn", "Sn", "Sn", "Sn", "Sn", "Sn", "Sn", "Sn", "Sn", "Sn", "Sn", "Sn", "Sn", "Sn", "Sn", "Sn", "Sn", "Sn"], "positions_angstrom": [[4.829, 1.934, 5.5], [4.829, 7.709, 5.5], [4.829, 13.484, 5.5], [4.829, 19.26, 5.5], [0.947, 3.842, 5.5], [0.947, 9.617, 5.5], [0.947, 15.392, 5.5], [0.947, 21.167, 5.5], [1.934, 0.948, 5.5], [1.934, 6.723, 5.5], [1.934, 12.498, 5.5], [1.934, 18.273, 5.5], [3.841, 4.83, 5.501], [3.841, 10.606, 5.501], [3.841, 16.381, 5.501], [3.841, 22.156, 5.501], [2.888, 2.888, 6.632], [2.888, 8.663, 6.632], [2.888, 14.438, 6.632], [2.888, 20.214, 6.632], [0.0, 0.001, 6.638], [0.0, 5.776, 6.638], [0.0, 11.551, 6.638], [0.0, 17.326, 6.638], [1.92, 4.808, 7.89], [1.92, 10.583, 7.89], [1.92, 16.358, 7.89], [1.92, 22.134, 7.89], [4.807, 3.856, 7.889], [4.807, 9.631, 7.889], [4.807, 15.406, 7.889], [4.807, 21.181, 7.889], [3.855, 0.968, 7.889], [3.855, 6.743, 7.889], [3.855, 12.519, 7.889], [3.855, 18.294, 7.889], [0.968, 1.92, 7.89], [0.968, 7.696, 7.89], [0.968, 13.471, 7.89], [0.968, 19.246, 7.89], [0.0, 0.0, 9.082], [0.0, 5.775, 9.082], [0.0, 11.55, 9.082], [0.0, 17.326, 9.082], [2.888, 2.888, 9.082], [2.888, 8.663, 9.082], [2.888, 14.438, 9.082], [2.888, 20.213, 9.082], [4.8, 1.925, 10.316], [4.804, 7.688, 10.311], [4.813, 13.481, 10.319], [4.817, 19.237, 10.312], [0.962, 3.861, 10.33], [0.961, 9.632, 10.304], [0.985, 15.411, 10.342], [0.972, 21.178, 10.31], [1.916, 0.975, 10.311], [1.913, 6.739, 10.316], [1.929, 12.528, 10.312], [1.925, 18.283, 10.319], [3.85, 4.802, 10.33], [3.86, 10.586, 10.311], [3.872, 16.354, 10.343], [3.849, 22.132, 10.304], [2.872, 2.89, 11.567], [2.877, 8.667, 11.528], [2.903, 14.458, 11.594], [2.898, 20.215, 11.538], [5.763, -0.003, 11.528], [5.76, 5.774, 11.568], [5.785, 11.55, 11.538], [5.791, 17.306, 11.594], [1.878, 4.8, 12.818], [1.923, 10.594, 12.737], [1.925, 16.36, 12.844], [1.886, 22.117, 12.77], [4.766, 3.864, 12.817], [4.775, 9.648, 12.771], [4.811, 15.405, 12.845], [4.81, 21.17, 12.739], [3.819, 0.955, 12.747], [3.816, 6.753, 12.75], [3.888, 12.518, 12.764], [3.882, 18.313, 12.75], [0.928, 1.912, 12.747], [0.933, 7.71, 12.745], [0.993, 13.453, 12.748], [1.001, 19.246, 12.764], [5.737, -0.006, 13.344], [5.731, 5.812, 13.409], [5.776, 11.528, 13.423], [5.775, 17.352, 13.444], [2.842, 2.852, 13.412], [2.85, 8.671, 13.346], [2.886, 14.41, 13.445], [2.887, 20.237, 13.423], [3.863, 2.182, 15.523], [3.779, 5.317, 15.328], [3.772, 8.426, 15.443], [2.468, 12.194, 15.273], [2.948, 15.494, 15.566], [2.518, 18.491, 15.3], [3.557, 22.125, 15.237], [0.904, 3.343, 15.328], [0.963, 6.477, 15.51], [0.69, 9.626, 15.235], [-0.382, 13.273, 15.298], [0.062, 16.27, 15.565], [-0.4, 19.581, 15.275], [0.873, 23.342, 15.436], [0.261, 0.54, 18.424], [0.452, 3.808, 18.368], [0.276, 7.118, 18.445], [0.179, 10.378, 18.288], [0.018, 13.671, 18.355], [0.029, 17.112, 18.442], [0.154, 20.317, 18.291], [3.157, 1.536, 18.437], [3.339, 4.846, 18.366], [3.157, 8.104, 18.422], [3.046, 11.435, 18.292], [2.916, 14.641, 18.44], [2.907, 18.078, 18.356], [3.062, 21.376, 18.278], [3.107, 2.254, 21.319], [3.107, 5.554, 21.319], [3.107, 8.854, 21.319], [3.107, 12.154, 21.319], [3.107, 15.454, 21.319], [3.107, 18.754, 21.319], [3.107, 22.055, 21.319], [0.22, 3.079, 21.319], [0.22, 6.379, 21.319], [0.22, 9.679, 21.319], [0.22, 12.979, 21.319], [0.22, 16.279, 21.319], [0.22, 19.58, 21.319], [0.22, 22.88, 21.319], [0.22, 0.604, 24.252], [0.22, 3.904, 24.252], [0.22, 7.204, 24.252], [0.22, 10.504, 24.252], [0.22, 13.804, 24.252], [0.22, 17.104, 24.252], [0.22, 20.405, 24.252], [3.107, 1.429, 24.252], [3.107, 4.729, 24.252], [3.107, 8.029, 24.252], [3.107, 11.329, 24.252], [3.107, 14.63, 24.252], [3.107, 17.93, 24.252], [3.107, 21.23, 24.252]]}, "work_of_adhesion_is_capped": "The calculated work to part is larger than the metal's own work of cohesion, so the work of adhesion is the latter. The work to part is the interface's, and a margin of under about 0.1 J/m² doesn't settle which would break first.", "notes_on_the_results": {"warnings": ["The first layer's atoms have moved sideways against one another by 0.6 Å in rms, so that layer has turned or rearranged under the rest of the film, and the results are for that structure. In PET-MAD this placing takes 1.84 J/m² to part, against a median of 1.82 for all 16."]}, "run_times": ["search of a film's placings with PET-MAD (152 atoms): 108 s on 16 vCPUs (Intel Xeon).", "r²SCAN+rVV10 relaxation of a slab, 5 runs (56 to 152 atoms): 64 to 1,077 s each on 16 vCPUs (AMD EPYC, Intel Xeon)."]}